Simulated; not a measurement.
{"series": "Hf0.5Zr0.5O2 with 2 X on cation sites and 1 anion vacancy, in a cell of 32 formula units, as a (111) film at 0% strain", "what_changes": "the element X", "about": "These values are gathered from the members' own records, and the series may have further members that aren't given here. A pair of members is compared in the methods that have both. The methods disagree on it if two put it in opposite orders, each by more than any stated margin, and it's otherwise too close to tell if one is within that margin. Signs are counted likewise. A percentage is null where the mean size is within the margin. Agreement between methods doesn't show that they're right.", "quantities": [{"quantity": "the monoclinic (P2₁/c) phase's energy over that of the polar phase in the film's named orientation, in meV per formula unit", "methods_and_checks": ["DFT, from structures that the learned potential PET-MAD proposed. Each semilocal functional has its own relaxations, and any other method is a single point on those of r²SCAN+rVV10. A film is a bulk cell, strained from its own composition's stress-free polar phase. This phase takes its lowest orientation on that plane in r²SCAN+rVV10, while the polar one that it's set against isn't turned. The other methods mostly keep that orientation, which needn't be their lowest. The nearest checks against measurements follow, for r²SCAN+rVV10. The tetragonal phase's energy over the monoclinic's at 0 K, against the heats of that change in hot HfO2 and ZrO2: 28% too high on 2 values (mark 30%); the change is 98% off. This missed our marks. Whether the dopants with which one lab found a high remanent polarisation (Y, La, Sr, Ba, Nd, Sm and Er) favour polar over monoclinic HfO2, at 6.25%, more than those with a low one (Al, Ga, In, Mg, Co and Ni): 42 of 42 pairs go the right way. This met our marks. The order within either group wasn't tested. Which way HfO2's phases move with more Y, Sr, Ba, Mg or Ce, against experiment: 5 of 6 go the right way. This met our marks. The wrong one is Mg's."]}, {"quantity": "the tetragonal (P4₂/nmc) phase's energy over that of the polar phase in the film's named orientation, in meV per formula unit", "methods_and_checks": ["DFT, from structures that the learned potential PET-MAD proposed. Each semilocal functional has its own relaxations, and any other method is a single point on those of r²SCAN+rVV10. A film is a bulk cell, strained from its own composition's stress-free polar phase. This phase takes its lowest orientation on that plane in r²SCAN+rVV10, while the polar one that it's set against isn't turned. The other methods mostly keep that orientation, which needn't be their lowest. The nearest checks against measurements follow, for r²SCAN+rVV10. The tetragonal phase's energy over the monoclinic's at 0 K, against the heats of that change in hot HfO2 and ZrO2: 28% too high on 2 values (mark 30%); the change is 98% off. This missed our marks. Whether the dopants with which one lab found a high remanent polarisation (Y, La, Sr, Ba, Nd, Sm and Er) favour polar over monoclinic HfO2, at 6.25%, more than those with a low one (Al, Ga, In, Mg, Co and Ni): 42 of 42 pairs go the right way. This met our marks. The order within either group wasn't tested. Which way HfO2's phases move with more Y, Sr, Ba, Mg or Ce, against experiment: 5 of 6 go the right way. This met our marks. The wrong one is Mg's."], "members": [{"member": "Al", "note": "Its own record lists a doubt. The cell that is listed as tetragonal is so only on average. It has distorted with the cell's own period, and only 61% of the Hf and Zr that could have eight bonds keep them. An undistorted tetragonal phase would lie higher.", "r²SCAN": 15.4, "PBEsol": 16.8, "LDA": 10.2, "HSE06": 16.1}, {"member": "Y", "r²SCAN+rVV10": 21.4, "r²SCAN": 26.3, "PBEsol": 20.1, "LDA": 5.2, "HSE06": 24.3}, {"member": "La", "note": "Its own record lists a doubt. The cell that is listed as tetragonal is so only on average. It has distorted with the cell's own period, and only 61% of the Hf and Zr that could have eight bonds keep them. An undistorted tetragonal phase would lie higher.", "r²SCAN+rVV10": 17.4, "r²SCAN": 18.9, "PBEsol": 15.3, "LDA": 6.2, "HSE06": 16.8}, {"member": "Gd", "note": "Its own record lists a doubt. The cell that is listed as tetragonal is so only on average. It has distorted with the cell's own period, and only 46% of the Hf and Zr that could have eight bonds keep them. An undistorted tetragonal phase would lie higher.", "r²SCAN": 19.7, "PBEsol": 15.2, "LDA": 3.9, "HSE06": 17.7}, {"member": "Ga", "note": "Its own record lists a doubt. The cell that is listed as tetragonal is so only on average. It has distorted with the cell's own period, and only 69% of the Hf and Zr that could have eight bonds keep them. An undistorted tetragonal phase would lie higher.", "r²SCAN+rVV10": 13.7, "r²SCAN": 15.7, "PBEsol": 13.7, "LDA": 2.8, "HSE06": 15.6}, {"member": "Sc", "r²SCAN+rVV10": 34.4, "r²SCAN": 38.5, "PBEsol": 33.0, "LDA": 20.0, "HSE06": 37.5}, {"member": "Er", "r²SCAN+rVV10": 21.9, "r²SCAN": 26.9, "PBEsol": 20.9, "LDA": 6.2, "HSE06": 24.9}, {"member": "Lu", "r²SCAN+rVV10": 26.1, "r²SCAN": 31.1, "PBEsol": 25.2, "LDA": 11.1, "HSE06": 28.5}]}, {"quantity": "the best-oriented polar phase's energy over that of the polar phase in the film's named orientation, in meV per formula unit", "methods_and_checks": ["DFT, from structures that the learned potential PET-MAD proposed. Each semilocal functional has its own relaxations, and any other method is a single point on those of r²SCAN+rVV10. A film is a bulk cell, strained from its own composition's stress-free polar phase. This phase takes its lowest orientation on that plane in r²SCAN+rVV10, while the polar one that it's set against isn't turned. The other methods mostly keep that orientation, which needn't be their lowest. The nearest checks against measurements follow, for r²SCAN+rVV10. The tetragonal phase's energy over the monoclinic's at 0 K, against the heats of that change in hot HfO2 and ZrO2: 28% too high on 2 values (mark 30%); the change is 98% off. This missed our marks. Whether the dopants with which one lab found a high remanent polarisation (Y, La, Sr, Ba, Nd, Sm and Er) favour polar over monoclinic HfO2, at 6.25%, more than those with a low one (Al, Ga, In, Mg, Co and Ni): 42 of 42 pairs go the right way. This met our marks. The order within either group wasn't tested. Which way HfO2's phases move with more Y, Sr, Ba, Mg or Ce, against experiment: 5 of 6 go the right way. This met our marks. The wrong one is Mg's."], "members": [{"member": "Al", "r²SCAN+rVV10": 0.0, "r²SCAN": 0.0, "PBEsol": 0.0, "LDA": 0.0, "HSE06": 0.0}, {"member": "Y", "r²SCAN+rVV10": 0.0, "r²SCAN": 0.0, "PBEsol": 0.0, "LDA": 0.0, "HSE06": 0.0}, {"member": "La", "r²SCAN+rVV10": 0.0, "r²SCAN": 0.0, "PBEsol": 0.0, "LDA": 0.0, "HSE06": 0.0}, {"member": "Gd", "r²SCAN+rVV10": 0.0, "r²SCAN": 0.0, "PBEsol": 0.0, "LDA": 0.0, "HSE06": 0.0}, {"member": "Ga", "r²SCAN+rVV10": 0.0, "r²SCAN": 0.0, "PBEsol": 0.0, "LDA": 0.0, "HSE06": 0.0}, {"member": "Sc", "r²SCAN+rVV10": -0.1, "r²SCAN": -0.1, "PBEsol": -0.2, "LDA": -0.2, "HSE06": -0.3}, {"member": "Er", "r²SCAN+rVV10": 0.0, "r²SCAN": 0.0, "PBEsol": 0.0, "LDA": 0.0, "HSE06": 0.0}, {"member": "Lu", "r²SCAN+rVV10": 0.0, "r²SCAN": 0.0, "PBEsol": 0.0, "LDA": 0.0, "HSE06": 0.0}], "agreement": {"margin": 2.0, "all methods": {"on_each_member's_sign": {"agree": 0, "disagree": 0, "too_close_to_tell": 8}, "on_each_pair's_order": {"agree": 0, "disagree": 0, "too_close_to_tell": 28}}, "r²SCAN against r²SCAN+rVV10": {"on_each_member's_sign": {"agree": 0, "disagree": 0, "too_close_to_tell": 8}, "on_each_pair's_order": {"agree": 0, "disagree": 0, "too_close_to_tell": 28}, "mean_difference": 0.0, "mean_absolute_difference_as_percent_of_the_mean_size": null, "mean_absolute_difference_in_changes_between_members_as_percent_of_their_mean_size": null}, "PBEsol against r²SCAN+rVV10": {"on_each_member's_sign": {"agree": 0, "disagree": 0, "too_close_to_tell": 8}, "on_each_pair's_order": {"agree": 0, "disagree": 0, "too_close_to_tell": 28}, "mean_difference": -0.0125, "mean_absolute_difference_as_percent_of_the_mean_size": null, "mean_absolute_difference_in_changes_between_members_as_percent_of_their_mean_size": null}, "LDA against r²SCAN+rVV10": {"on_each_member's_sign": {"agree": 0, "disagree": 0, "too_close_to_tell": 8}, "on_each_pair's_order": {"agree": 0, "disagree": 0, "too_close_to_tell": 28}, "mean_difference": -0.0125, "mean_absolute_difference_as_percent_of_the_mean_size": null, "mean_absolute_difference_in_changes_between_members_as_percent_of_their_mean_size": null}, "HSE06 against r²SCAN+rVV10": {"on_each_member's_sign": {"agree": 0, "disagree": 0, "too_close_to_tell": 8}, "on_each_pair's_order": {"agree": 0, "disagree": 0, "too_close_to_tell": 28}, "mean_difference": -0.025, "mean_absolute_difference_as_percent_of_the_mean_size": null, "mean_absolute_difference_in_changes_between_members_as_percent_of_their_mean_size": null}}}, {"quantity": "the polar phase's gap, in eV", "methods_and_checks": ["DFT, from structures that the learned potential PET-MAD proposed. Each semilocal functional has its own relaxations, and any other method is a single point on those of r²SCAN+rVV10. A film is a bulk cell, strained from its own composition's stress-free polar phase. The gap counts a defect's level. The nearest checks against measurements follow. The HSE06 gap, against a film of Hf0.5Zr0.5O2: 6% too high on 1 value (mark 10%). This met our marks."], "members": [{"member": "Al", "r²SCAN+rVV10": 4.05, "r²SCAN": 4.07, "PBEsol": 3.6, "LDA": 3.62, "HSE06": 5.18}, {"member": "Y", "r²SCAN+rVV10": 3.79, "r²SCAN": 3.86, "PBEsol": 3.39, "LDA": 3.35, "HSE06": 4.9}, {"member": "La", "r²SCAN+rVV10": 3.94, "r²SCAN": 3.98, "PBEsol": 3.47, "LDA": 3.45, "HSE06": 5.01}, {"member": "Gd", "r²SCAN+rVV10": 3.77, "r²SCAN": 3.84, "PBEsol": 3.37, "LDA": 3.33, "HSE06": 4.87}, {"member": "Ga", "r²SCAN+rVV10": 4.02, "r²SCAN": 4.04, "PBEsol": 3.57, "LDA": 3.59, "HSE06": 5.15}, {"member": "Sc", "r²SCAN+rVV10": 3.88, "r²SCAN": 3.95, "PBEsol": 3.49, "LDA": 3.45, "HSE06": 5.03}, {"member": "Er", "r²SCAN+rVV10": 3.78, "r²SCAN": 3.86, "PBEsol": 3.39, "LDA": 3.35, "HSE06": 4.89}, {"member": "Lu", "r²SCAN+rVV10": 3.79, "r²SCAN": 3.87, "PBEsol": 3.4, "LDA": 3.36, "HSE06": 4.93}], "agreement": {"margin": 0.03, "all methods": {"on_each_member's_sign": {"agree": 8, "disagree": 0}, "on_each_pair's_order": {"agree": 20, "disagree": 0, "too_close_to_tell": 8}}, "r²SCAN against r²SCAN+rVV10": {"on_each_member's_sign": {"agree": 8, "disagree": 0}, "on_each_pair's_order": {"agree": 20, "disagree": 0, "too_close_to_tell": 8}, "mean_difference": 0.0563, "mean_absolute_difference_as_percent_of_the_mean_size": 1.5, "mean_absolute_difference_in_changes_between_members_as_percent_of_their_mean_size": 21.9}, "PBEsol against r²SCAN+rVV10": {"on_each_member's_sign": {"agree": 8, "disagree": 0}, "on_each_pair's_order": {"agree": 20, "disagree": 0, "too_close_to_tell": 8}, "mean_difference": -0.417, "mean_absolute_difference_as_percent_of_the_mean_size": 10.8, "mean_absolute_difference_in_changes_between_members_as_percent_of_their_mean_size": 28.1}, "LDA against r²SCAN+rVV10": {"on_each_member's_sign": {"agree": 8, "disagree": 0}, "on_each_pair's_order": {"agree": 20, "disagree": 0, "too_close_to_tell": 8}, "mean_difference": -0.44, "mean_absolute_difference_as_percent_of_the_mean_size": 11.3, "mean_absolute_difference_in_changes_between_members_as_percent_of_their_mean_size": 13.5}, "HSE06 against r²SCAN+rVV10": {"on_each_member's_sign": {"agree": 8, "disagree": 0}, "on_each_pair's_order": {"agree": 20, "disagree": 0, "too_close_to_tell": 8}, "mean_difference": 1.12, "mean_absolute_difference_as_percent_of_the_mean_size": 28.8, "mean_absolute_difference_in_changes_between_members_as_percent_of_their_mean_size": 22.7}}}, {"quantity": "the barrier to uniform reversal by the tetragonal structure, in meV per formula unit", "methods_and_checks": ["DFT, from structures that the learned potential PET-MAD proposed. Each semilocal functional has its own relaxations, and any other method is a single point on those of r²SCAN+rVV10. A film is a bulk cell, strained from its own composition's stress-free polar phase. A barrier is its top over the starting state, so it leaves out the larger climb from any lower structure on the way. Barriers have no measured values. The nearest checks against measurements follow, for r²SCAN+rVV10. The steepest slope of a uniform reversal's energy against its polarisation, on the route where it's least, against the coercive fields along c of (111) HfO2 films with Ce, Y or Zr: 7.7 times as large on 5 values (mark 50%). This missed our marks. Films switch by nuclei and moving walls."], "members": [{"member": "Al", "r²SCAN+rVV10": 49.2, "r²SCAN": 47.0, "PBEsol": 47.9, "LDA": 50.2, "HSE06": 43.4}, {"member": "Y", "r²SCAN+rVV10": 48.5, "r²SCAN": 48.3, "PBEsol": 45.9, "LDA": 42.4, "HSE06": 46.9}, {"member": "La", "r²SCAN+rVV10": 59.6, "r²SCAN": 56.6, "PBEsol": 52.5, "LDA": 53.3, "HSE06": 53.6}, {"member": "Gd", "r²SCAN+rVV10": 51.9, "r²SCAN": 51.6, "PBEsol": 48.5, "LDA": 44.7, "HSE06": 50.1}, {"member": "Ga", "r²SCAN+rVV10": 45.3, "r²SCAN": 41.6, "PBEsol": 42.9, "LDA": 44.5, "HSE06": 39.7}, {"member": "Sc", "r²SCAN+rVV10": 48.3, "r²SCAN": 48.6, "PBEsol": 46.2, "LDA": 42.8, "HSE06": 46.8}, {"member": "Er", "r²SCAN+rVV10": 48.1, "r²SCAN": 48.0, "PBEsol": 45.9, "LDA": 42.3, "HSE06": 47.1}, {"member": "Lu", "note": "Its own record lists a doubt. The free path reaches the same state as the route by the tetragonal structure over a lower top whose rows are also in step, so that band's barrier may be only an upper bound. The rest of the free path needn't be uniform, though.", "r²SCAN": 47.9, "PBEsol": 45.9, "LDA": 42.6, "HSE06": 46.8}]}, {"quantity": "the barrier to uniform reversal across the cation planes, in meV per formula unit", "methods_and_checks": ["DFT, from structures that the learned potential PET-MAD proposed. Each semilocal functional has its own relaxations, and any other method is a single point on those of r²SCAN+rVV10. A film is a bulk cell, strained from its own composition's stress-free polar phase. A barrier is its top over the starting state, so it leaves out the larger climb from any lower structure on the way. Barriers have no measured values. The nearest checks against measurements follow, for r²SCAN+rVV10. The steepest slope of a uniform reversal's energy against its polarisation, on the route where it's least, against the coercive fields along c of (111) HfO2 films with Ce, Y or Zr: 7.7 times as large on 5 values (mark 50%). This missed our marks. Films switch by nuclei and moving walls."], "members": [{"member": "Al", "r²SCAN+rVV10": 144.8, "r²SCAN": 157.6, "PBEsol": 143.2, "LDA": 139.6, "HSE06": 172.4}, {"member": "Y", "r²SCAN+rVV10": 148.6, "r²SCAN": 159.2, "PBEsol": 150.0, "LDA": 149.5, "HSE06": 176.4}, {"member": "La", "r²SCAN+rVV10": 137.3, "r²SCAN": 147.7, "PBEsol": 138.4, "LDA": 137.0, "HSE06": 163.8}, {"member": "Gd", "r²SCAN+rVV10": 144.0, "r²SCAN": 154.6, "PBEsol": 145.6, "LDA": 144.9, "HSE06": 171.2}, {"member": "Ga", "r²SCAN+rVV10": 142.0, "r²SCAN": 155.0, "PBEsol": 141.6, "LDA": 138.4, "HSE06": 170.3}, {"member": "Sc", "r²SCAN+rVV10": 151.4, "r²SCAN": 161.1, "PBEsol": 152.0, "LDA": 152.0, "HSE06": 177.8}, {"member": "Er", "r²SCAN+rVV10": 149.3, "r²SCAN": 160.2, "PBEsol": 150.8, "LDA": 150.3, "HSE06": 177.0}, {"member": "Lu", "r²SCAN+rVV10": 153.3, "r²SCAN": 164.0, "PBEsol": 154.6, "LDA": 154.4, "HSE06": 181.0}], "agreement": {"margin": 2.0, "all methods": {"on_each_member's_sign": {"agree": 8, "disagree": 0}, "on_each_pair's_order": {"agree": 19, "disagree": 1, "too_close_to_tell": 8}}, "r²SCAN against r²SCAN+rVV10": {"on_each_member's_sign": {"agree": 8, "disagree": 0}, "on_each_pair's_order": {"agree": 21, "disagree": 0, "too_close_to_tell": 7}, "mean_difference": 11.1, "mean_absolute_difference_as_percent_of_the_mean_size": 7.6, "mean_absolute_difference_in_changes_between_members_as_percent_of_their_mean_size": 20.2}, "PBEsol against r²SCAN+rVV10": {"on_each_member's_sign": {"agree": 8, "disagree": 0}, "on_each_pair's_order": {"agree": 21, "disagree": 0, "too_close_to_tell": 7}, "mean_difference": 0.687, "mean_absolute_difference_as_percent_of_the_mean_size": 0.8, "mean_absolute_difference_in_changes_between_members_as_percent_of_their_mean_size": 19.3}, "LDA against r²SCAN+rVV10": {"on_each_member's_sign": {"agree": 8, "disagree": 0}, "on_each_pair's_order": {"agree": 21, "disagree": 0, "too_close_to_tell": 7}, "mean_difference": -0.575, "mean_absolute_difference_as_percent_of_the_mean_size": 1.2, "mean_absolute_difference_in_changes_between_members_as_percent_of_their_mean_size": 39.7}, "HSE06 against r²SCAN+rVV10": {"on_each_member's_sign": {"agree": 8, "disagree": 0}, "on_each_pair's_order": {"agree": 22, "disagree": 0, "too_close_to_tell": 6}, "mean_difference": 27.4, "mean_absolute_difference_as_percent_of_the_mean_size": 18.7, "mean_absolute_difference_in_changes_between_members_as_percent_of_their_mean_size": 12.0}}}, {"quantity": "the barrier on the lowest free path found, in meV per formula unit", "methods_and_checks": ["DFT, from structures that the learned potential PET-MAD proposed. Each semilocal functional has its own relaxations, and any other method is a single point on those of r²SCAN+rVV10. A film is a bulk cell, strained from its own composition's stress-free polar phase. A barrier is its top over the starting state, so it leaves out the larger climb from any lower structure on the way. On a free path the rows of atoms needn't reverse in step, so its barrier depends on the cell's size. The main method is r²SCAN+rVV10. The other methods have only the saddle that is highest in the main one. Barriers have no measured values. The nearest checks against measurements follow, for r²SCAN+rVV10. The steepest slope of a uniform reversal's energy against its polarisation, on the route where it's least, against the coercive fields along c of (111) HfO2 films with Ce, Y or Zr: 7.7 times as large on 5 values (mark 50%). This missed our marks. Films switch by nuclei and moving walls."], "members": [{"member": "Al", "note": "Its own record lists a doubt. The structure found as the free path's top lies no higher than an end of its path in r²SCAN (19.3 meV per formula unit) and LDA (21.8 meV per formula unit), so it's no top there, and isn't given as a barrier. The free path's top lies at 1.13 eV a cell in PET-MAD and 0.75 in r²SCAN+rVV10, where an atom has moved 0.53 Å from the path. So the search is a poor guide here, and it wasn't tested that this saddle still joins the two states.", "PBEsol": 24.4, "HSE06": 21.5}, {"member": "Y", "r²SCAN+rVV10": 41.9, "r²SCAN": 41.4, "PBEsol": 39.5, "LDA": 36.2, "HSE06": 40.1}, {"member": "La", "r²SCAN+rVV10": 40.7, "r²SCAN": 46.6, "PBEsol": 42.3, "LDA": 40.4, "HSE06": 53.1}, {"member": "Gd", "r²SCAN+rVV10": 40.5, "r²SCAN": 39.9, "PBEsol": 37.7, "LDA": 34.4, "HSE06": 38.1}, {"member": "Ga", "r²SCAN+rVV10": 29.7, "r²SCAN": 27.7, "PBEsol": 28.9, "LDA": 30.6, "HSE06": 25.5}, {"member": "Sc", "note": "Its rows are in step at its top.", "r²SCAN+rVV10": 45.0, "r²SCAN": 45.8, "PBEsol": 42.9, "LDA": 38.7, "HSE06": 43.9}, {"member": "Er", "r²SCAN+rVV10": 42.5, "r²SCAN": 42.6, "PBEsol": 40.1, "LDA": 36.2, "HSE06": 41.4}, {"member": "Lu", "note": "Its rows are in step at its top.", "r²SCAN+rVV10": 42.7, "r²SCAN": 43.1, "PBEsol": 40.8, "LDA": 36.8, "HSE06": 41.8}]}, {"quantity": "the polarisation that reverses by the tetragonal structure, in μC/cm²", "methods_and_checks": ["DFT, from structures that the learned potential PET-MAD proposed. Each semilocal functional has its own relaxations, and any other method is a single point on those of r²SCAN+rVV10. A film is a bulk cell, strained from its own composition's stress-free polar phase. The nearest checks against measurements follow, for r²SCAN+rVV10. The polarisation by the tetragonal route, against spontaneous ones inferred from Y-doped HfO2 films: 12% off on 3 values (mark 20%). This met our marks. That polarisation, against √3 times the remanent one of (111) HfO2 films with Ce, Y or Zr: 2.1 times as large on 5 values (mark 20%); the changes are 46% off; 2 of 2 go the right way. This missed our marks. A remanent value counts only the part of a film that is polar and switches."], "members": [{"member": "Al", "r²SCAN+rVV10": 42.8, "r²SCAN": 40.3, "PBEsol": 44.3, "LDA": 47.0}, {"member": "Y", "r²SCAN+rVV10": 48.8, "r²SCAN": 47.1, "PBEsol": 49.4, "LDA": 51.3}, {"member": "La", "r²SCAN+rVV10": 47.3, "r²SCAN": 45.5, "PBEsol": 47.8, "LDA": 49.5}, {"member": "Gd", "r²SCAN+rVV10": 48.8, "r²SCAN": 47.0, "PBEsol": 49.3, "LDA": 51.1}, {"member": "Ga", "r²SCAN+rVV10": 44.7, "r²SCAN": 42.3, "PBEsol": 45.7, "LDA": 48.0}, {"member": "Sc", "r²SCAN+rVV10": 50.1, "r²SCAN": 48.4, "PBEsol": 50.7, "LDA": 52.6}, {"member": "Er", "r²SCAN+rVV10": 49.0, "r²SCAN": 47.4, "PBEsol": 49.7, "LDA": 51.6}, {"member": "Lu", "r²SCAN+rVV10": 49.5, "r²SCAN": 47.8, "PBEsol": 50.1, "LDA": 51.9}], "agreement": {"margin": 0.3, "all methods": {"on_each_member's_sign": {"agree": 8, "disagree": 0}, "on_each_pair's_order": {"agree": 24, "disagree": 0, "too_close_to_tell": 4}}, "r²SCAN against r²SCAN+rVV10": {"on_each_member's_sign": {"agree": 8, "disagree": 0}, "on_each_pair's_order": {"agree": 25, "disagree": 0, "too_close_to_tell": 3}, "mean_difference": -1.9, "mean_absolute_difference_as_percent_of_the_mean_size": 4.0, "mean_absolute_difference_in_changes_between_members_as_percent_of_their_mean_size": 12.7}, "PBEsol against r²SCAN+rVV10": {"on_each_member's_sign": {"agree": 8, "disagree": 0}, "on_each_pair's_order": {"agree": 25, "disagree": 0, "too_close_to_tell": 3}, "mean_difference": 0.75, "mean_absolute_difference_as_percent_of_the_mean_size": 1.6, "mean_absolute_difference_in_changes_between_members_as_percent_of_their_mean_size": 12.2}, "LDA against r²SCAN+rVV10": {"on_each_member's_sign": {"agree": 8, "disagree": 0}, "on_each_pair's_order": {"agree": 24, "disagree": 0, "too_close_to_tell": 4}, "mean_difference": 2.75, "mean_absolute_difference_as_percent_of_the_mean_size": 5.8, "mean_absolute_difference_in_changes_between_members_as_percent_of_their_mean_size": 24.4}}}, {"quantity": "the polarisation that reverses across the cation planes, in μC/cm²", "methods_and_checks": ["DFT, from structures that the learned potential PET-MAD proposed. Each semilocal functional has its own relaxations, and any other method is a single point on those of r²SCAN+rVV10. A film is a bulk cell, strained from its own composition's stress-free polar phase. The nearest checks against measurements follow, for r²SCAN+rVV10. The polarisation by the tetragonal route, against spontaneous ones inferred from Y-doped HfO2 films: 12% off on 3 values (mark 20%). This met our marks. That polarisation, against √3 times the remanent one of (111) HfO2 films with Ce, Y or Zr: 2.1 times as large on 5 values (mark 20%); the changes are 46% off; 2 of 2 go the right way. This missed our marks. A remanent value counts only the part of a film that is polar and switches."], "members": [{"member": "Al", "r²SCAN+rVV10": 72.8, "r²SCAN": 74.3, "PBEsol": 71.5, "LDA": 71.1}, {"member": "Y", "r²SCAN+rVV10": 66.5, "r²SCAN": 67.7, "PBEsol": 66.4, "LDA": 66.4}, {"member": "La", "r²SCAN+rVV10": 65.4, "r²SCAN": 66.7, "PBEsol": 65.7, "LDA": 65.4}, {"member": "Gd", "r²SCAN+rVV10": 66.0, "r²SCAN": 67.4, "PBEsol": 66.2, "LDA": 66.1}, {"member": "Ga", "r²SCAN+rVV10": 71.3, "r²SCAN": 72.6, "PBEsol": 70.5, "LDA": 70.4}, {"member": "Sc", "r²SCAN+rVV10": 66.8, "r²SCAN": 67.8, "PBEsol": 66.5, "LDA": 66.6}, {"member": "Er", "r²SCAN+rVV10": 66.5, "r²SCAN": 67.6, "PBEsol": 66.3, "LDA": 66.3}, {"member": "Lu", "r²SCAN+rVV10": 66.5, "r²SCAN": 67.6, "PBEsol": 66.3, "LDA": 66.3}], "agreement": {"margin": 0.3, "all methods": {"on_each_member's_sign": {"agree": 8, "disagree": 0}, "on_each_pair's_order": {"agree": 18, "disagree": 0, "too_close_to_tell": 10}}, "r²SCAN against r²SCAN+rVV10": {"on_each_member's_sign": {"agree": 8, "disagree": 0}, "on_each_pair's_order": {"agree": 19, "disagree": 0, "too_close_to_tell": 9}, "mean_difference": 1.24, "mean_absolute_difference_as_percent_of_the_mean_size": 1.8, "mean_absolute_difference_in_changes_between_members_as_percent_of_their_mean_size": 7.2}, "PBEsol against r²SCAN+rVV10": {"on_each_member's_sign": {"agree": 8, "disagree": 0}, "on_each_pair's_order": {"agree": 18, "disagree": 0, "too_close_to_tell": 10}, "mean_difference": -0.3, "mean_absolute_difference_as_percent_of_the_mean_size": 0.6, "mean_absolute_difference_in_changes_between_members_as_percent_of_their_mean_size": 21.2}, "LDA against r²SCAN+rVV10": {"on_each_member's_sign": {"agree": 8, "disagree": 0}, "on_each_pair's_order": {"agree": 19, "disagree": 0, "too_close_to_tell": 9}, "mean_difference": -0.4, "mean_absolute_difference_as_percent_of_the_mean_size": 0.6, "mean_absolute_difference_in_changes_between_members_as_percent_of_their_mean_size": 22.0}}}]}